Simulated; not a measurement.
{"formula": "BaTi12Se16", "space_group": "P-1", "property": "relaxed structure and formation energy", "method": {"name": "r²SCAN", "program": "dft", "known_error": "On compounds other than oxides and halides in our tests, it missed measured formation enthalpies by 0.06 eV per atom and volumes by 1.6% on average. Its competing phases and elements may have used any of our builds. Put on one zero, their energies agreed within 0.13 meV per atom in nine of ten, but about one magnetic run in fifty ended in another state."}, "notes": ["A learned potential took the relaxation's first steps, and DFT finished it. No distortion of lower symmetry was looked for, except any that an order of spins or orbitals brings, so the crystal may be unstable against one.", "The hull is built from a list of measured and predicted phases of these elements, in the same method. Most of those were relaxed by a learned potential and then loosely by DFT, which in a few left the potential's cell as it was.", "In our tests the cohesive energies of 22 transition metals missed by 0.4 eV per atom on average, and a compound carries its elements' errors in proportion.", "The states at the Fermi level are averaged over about 0.1 eV.", "A label such as Ti1 counts that element's sites, in the structure's order.", "The formation energy is relative to bcc Ba, ω-Ti (lower in r²SCAN than its usual form) and trigonal Se.", "Our list of phases has no other structure of this formula, so none was compared.", "Without a U, r²SCAN can turn an insulating sulfide or selenide with moments into a metal, as r²SCAN did GaV₄S₈ in our tests, though most such metals had no gap in HSE06 either.", "r²SCAN can give a metal moments that are too large, or that the real one lacks, and can choose the wrong order."], "caution": "Some of these results are doubtful; see the notes after them.", "structure": {"cell": {"a": 7.262, "b": 9.893, "c": 10.498, "alpha": 117.83, "beta": 110.27, "gamma": 90}, "sites": [["Ba", "1a", 0, 0, 0], ["Ti", "2i", 0.1177, 0.3627, 0.4924], ["Ti", "2i", 0.1902, 0.4901, 0.1287], ["Ti", "2i", 0.1966, 0.1283, 0.6378], ["Ti", "2i", 0.3093, 0.8736, 0.3652], ["Ti", "2i", 0.3121, 0.5101, 0.871], ["Ti", "2i", 0.3753, 0.6401, 0.5087], ["Se", "2i", 0.0409, 0.668, 0.3321], ["Se", "2i", 0.0474, 0.0486, 0.3483], ["Se", "2i", 0.1506, 0.6997, 0.0484], ["Se", "2i", 0.2247, 0.651, 0.6998], ["Se", "2i", 0.2771, 0.3509, 0.3028], ["Se", "2i", 0.351, 0.3003, 0.9521], ["Se", "2i", 0.4525, 0.9524, 0.6547], ["Se", "2i", 0.4583, 0.3329, 0.6659]], "relaxed_in": "r²SCAN", "before_relaxation": {"source": "a guess, made by putting other elements into another crystal's structure, and relaxing or resizing it with learned potentials", "space_group": "P-1", "cell": {"a": 7.173, "b": 9.863, "c": 10.494, "alpha": 118.02, "beta": 109.97, "gamma": 90.01}, "sites": [["Ba", "1a", 0, 0, 0], ["Ti", "2i", 0.117, 0.3645, 0.4902], ["Ti", "2i", 0.1888, 0.4894, 0.126], ["Ti", "2i", 0.1987, 0.1282, 0.6382], ["Ti", "2i", 0.3104, 0.8753, 0.3652], ["Ti", "2i", 0.314, 0.5094, 0.8724], ["Ti", "2i", 0.375, 0.6381, 0.5101], ["Se", "2i", 0.0409, 0.6674, 0.3324], ["Se", "2i", 0.0474, 0.0499, 0.3498], ["Se", "2i", 0.1527, 0.7009, 0.05], ["Se", "2i", 0.2259, 0.6525, 0.7033], ["Se", "2i", 0.2768, 0.3492, 0.2998], ["Se", "2i", 0.3502, 0.2978, 0.9501], ["Se", "2i", 0.4514, 0.9496, 0.653], ["Se", "2i", 0.4592, 0.3338, 0.6657]]}}, "values": {"formation_energy_eV_per_atom": -1.439, "energy_above_hull_meV_per_atom": 0, "cohesive_energy_eV_per_atom": 4.84, "band_gap_eV": 0.0, "states_at_fermi_level_per_eV_per_atom": 0.28, "unenhanced_sommerfeld_coefficient_mJ_per_K2_per_mol_of_atoms": 0.67, "density_g_per_cm3": 5.34, "volume_Å3_per_atom": 21.16, "magnetic_order": "antiferromagnetic", "kind_of_order_is_decided_in_this_method": false, "net_moment_μB_per_formula_unit": 0.0, "dimensions_of_bonding": 3, "is_polar": false, "nearest_neighbours_Å": {"Ti–Se": 2.55, "Ba–Se": 3.35}, "neighbours": {"Ba": "12 Se (6 at 3.35 to 3.39 and 6 at 4.19 to 4.23 Å)", "Ti1, Ti2, Ti3, Ti4, Ti5 and Ti6": "6 Se at 2.55 to 2.71 Å and 4 Ti at 3.15 to 3.32 Å [TiSe₆ octahedron, angles 81 to 104°]", "Se1 and Se8": "6 Ti at 2.60 to 2.63 Å", "Se2, Se3 and Se5": "4 Ti at 2.55 to 2.71 Å and 1 Ba at 3.35 to 3.39 Å", "Se4, Se6 and Se7": "4 Ti at 2.55 to 2.69 Å and 1 Ba at 4.19 to 4.23 Å"}, "lowest_mixture_of_other_formulas": [{"formula": "Ti3Se4", "space_group": "P6_3/m", "share_of_atoms": 0.724, "formation_energy_eV_per_atom": -1.366, "structure_is_from": "the Materials Project"}, {"formula": "TiSe", "space_group": "P-6m2", "share_of_atoms": 0.207, "formation_energy_eV_per_atom": -1.281, "structure_is_by_analogy": true}, {"formula": "BaSe", "space_group": "Fm-3m", "share_of_atoms": 0.069, "formation_energy_eV_per_atom": -2.389, "structure_is_from": "the Materials Project"}], "energy_above_that_mixture_meV_per_atom": -20}, "notes_on_the_results": {"notes": ["Through its 12 Se, Ba shares faces with 6 Ti, edges with 6 Ti, and corners with 18 Ti. Through their 6 Se, Ti1, Ti2 and Ti4 each share faces with 1 Ba and 2 Ti, edges with 4 Ti, and corners with 1 Ba and 8 Ti (Ti–Se–Ti 127 to 139°). Through their 6 Se, Ti3, Ti5 and Ti6 each share faces with 2 Ti, edges with 1 Ba and 4 Ti, and corners with 2 Ba and 8 Ti (Ti–Se–Ti 127 to 139°).", "The relaxed crystal is itself among the listed phases, one built by analogy with a form of KTi₁₂Se₁₆.", "The magnetic order is undecided, since the lowest states are too close to rank with confidence."]}, "run_times": {"relaxation_and_ground_state": ["The learned potential PET-MAD, first guess at the structure, which DFT may not use (29 atoms): 10 s on 4 vCPUs (Intel Xeon).", "r²SCAN single point, 3 runs (29 atoms, spin-polarised): from 2.4 min to 39 min (both of those: 80 k-points, light settings) on 16 vCPUs, summing to 48 min.", "r²SCAN relaxation, 3 runs (spin-polarised, 5 steps): from 57 s (29 atoms, 72 k-points) to 4.7 min (58 atoms, 40 k-points) on 16 vCPUs, summing to 8.5 min.", "r²SCAN single point, 57 runs: from 37 s (29 atoms, 80 k-points, light settings) to 7.3 min (29 atoms, 80 k-points, spin-polarised, light settings) on 16 vCPUs, summing to 2.2 h.", "r²SCAN single point with band energies (58 atoms, 80 k-points, bands at 141 k-points, spin-polarised): 9.0 min on 16 vCPUs (Intel Xeon).", "Together these used 53 vCPU-hours."]}}